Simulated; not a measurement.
{"formula": "Ba2YInO5", "space_group": "Cmc2_1", "property": "band gap under pressure", "method": {"name": "r²SCAN, from cells of slightly less and more volume with the shape and atoms relaxed, at 0 K", "program": "dft", "known_error": "In our tests of r²SCAN on nine mostly stiff crystals without moments, the gap's dE/d ln V was on average 1.0 eV from the measured one and its dE/dP 7 meV per GPa, though a soft crystal's error per GPa can be many times that."}, "notes": ["The remaining notes are on the crystal's structure and ground state.", "The gap in r²SCAN is typically 20 to 30% too narrow, by our tests."], "caution": "Some of these results are doubtful; see the notes after them.", "values": {"gap_slope_with_pressure_meV_per_GPa": 9.2, "gap_slope_with_log_volume_eV": -0.73, "least_direct_gap_slope_with_log_volume_eV": -0.73, "hydrostatic_bulk_modulus_GPa": 79.2}, "structure": {"cell": {"a": 3.579, "b": 14.394, "c": 11.633}, "sites": [["Ba", "4a", 0, 0.1033, 0], ["Ba", "4a", 0, 0.1434, 0.3968], ["Y", "4a", 0, 0.2171, 0.6766], ["In", "4a", 0, 0.4766, 0.2319], ["O", "4a", 0, 0.055, 0.6467], ["O", "4a", 0, 0.2782, 0.0497], ["O", "4a", 0, 0.3186, 0.2963], ["O", "4a", 0, 0.3722, 0.6927], ["O", "4a", 0, 0.4912, 0.9044]], "relaxed_in": "r²SCAN", "starting_structure": "a calculated one from the Alexandria database"}, "ground_state": {"method": "r²SCAN", "program": "dft", "energy_above_hull_meV_per_atom": 41, "band_gap_eV": 3.08, "magnetic_order": "none"}, "notes_on_the_results": {"notes": ["With 2% less and more volume (steps of 0.02 in ln V), and the shape and atoms relaxed, the pressure changes by +1.77 and −1.40 GPa, which is a bulk modulus of 79.2 GPa. Each 1% of volume changes a by 0.28%, b by −0.01% and c by 0.73%.", "The r²SCAN gap changes by +12 meV when squeezed and by −17 meV when stretched, so dE/d ln V is −0.73 eV and dE/dP is 9.2 meV per GPa.", "The gap stays direct, so the least direct gap has nearly the same slope.", "A slope of under 1 eV in the volume is within the method's error, so even its sign is unsure."]}, "run_times": {"this_property": ["r²SCAN relaxation in a fixed cell, 8 runs (18 atoms, 180 k-points): from 25 s (3 steps) to 42 s (5 steps) on 16 vCPUs (AMD EPYC), summing to 4.6 min.", "r²SCAN single point with band energies, 3 runs (18 atoms, 40 k-points, bands at 29 k-points): 29 to 30 s each on 4 vCPUs (AMD EPYC), summing to 88 s.", "Together these used 80 vCPU-minutes."]}}